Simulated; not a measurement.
{"material": "amorphous Al₈₅Ge₁₀La₅ oxide", "family": "optical oxide films and glasses", "design": {"base": "Al", "second": "La", "second_percent": 5, "third": "Ge", "third_percent": 10, "fourth": null, "fourth_percent": 0}, "nominal_atomic_percent": {"Al": 33.33, "Ge": 3.92, "La": 1.96, "O": 60.78}, "method": "The learned potential PET-MAD-S 1.6 cooled 6 melts of about 102 atoms (starting temperature 3100 to 3300 K) at 69 to 73 K/ps, with its pressure corrected to DFT's, to 45% of their starting temperature, and then to 300 K in a few ps. r²SCAN+rVV10 then relaxed each glass's atoms and volume at 0 K. Springs kept the hot anions from pairing. So fast a quench leaves more disorder than a real glass has, and the composition may really crystallise or unmix. VASP then calculated the cells in r²SCAN+rVV10 at one k-point, without spin. A cell counts as relaxed if no force is over 0.15 eV/Å. A learned potential proposes how the ions follow a strain or a field, and directions in which it slides are pinned. That can leave one cell's modulus a fifth too high. The moduli are Voigt's averages, an upper bound. Neighbours are counted within 1.32 times the cation's usual distance to its three nearest anions, and their means are over the cations. The mean bond length averages each kind of bond's median. The formation energy is from the elements' crystals and molecules, whose runs had their own cutoff and k-meshes, with no correction. ε∞ and the Born charges are plain r²SCAN's. The spectrum is VASP's r²SCAN+U, with a U of 3 eV on La's 4f shell, in Dudarev's form. It is of independent electrons on a 2×2×2 mesh, with the empty bands raised by HSE06's shift from r²SCAN+U's levels. Tauc's line is fitted where α is 30,000 to 200,000 per cm, and no gap is given where it ends well below the cells' lowest transitions. The index is at 633 nm, from ε∞ in a finite field, with that spectrum's dispersion.", "check_against_measurements": {"summary": "Against measurements on dense films and bulk glasses of oxides and oxynitrides, this method's mean error, and its root-mean-square error in a change, were: density 1% low and 5% (45 cases); Young's modulus 18% low and 21% (29 cases); index 1% high and 3% (34 cases); dielectric constant κ 3% low and 37% (76 cases); Tauc gap 13% low and 23% (31 cases, and 1 with no value). Over amorphous materials of all sorts, they were 1% high and 2% for 50 bond lengths, and 1% high and 13% for 53 coordination numbers. No formation energy or thermal conductivity was compared. Those cases had no U on La, so the Tauc gap and the index with it haven't been compared with measurements.", "properties": {"density": {"bar": "met", "least_change_taken_as_resolved": "12%"}, "Young's modulus": {"bar": "missed, with an error in a change of 21% (23% among films), against a bar of 11% and 64% for predicting no change", "least_change_taken_as_resolved": "26%"}, "refractive index": {"bar": "missed, with an error in a change of 4.1% among films, against a bar of 3.5% and 19% for predicting no change", "least_change_taken_as_resolved": "7%"}, "dielectric constant κ": {"bar": "missed, with an error in a change of 37% (45% among films), against a bar of 15% and 90% for predicting no change", "least_change_taken_as_resolved": "57%"}, "Tauc gap": {"bar": "missed, with an error in a change of 23%, against a bar of 9% and 39% for predicting no change", "least_change_taken_as_resolved": "26%"}, "mean bond length": {"bar": "missed, with an error in a change of 2.7% among films, against a bar of 2% and 22% for predicting no change", "least_change_taken_as_resolved": "4%"}, "mean coordination number": {"bar": "missed, with an error in a change of 13% (15% among films), against a bar of 10% and 69% for predicting no change", "least_change_taken_as_resolved": "17%"}}}, "density_g_per_cm3": {"mean": 3.597, "standard_error": 0.04, "cells": 6}, "youngs_modulus_gpa": {"mean": 134.685, "standard_error": 7.024, "cells": 6}, "refractive_index": {"mean": 1.725, "standard_error": 0.006, "cells": 4}, "static_dielectric_constant": {"mean": 10.128, "standard_error": 0.531, "cells": 4}, "tauc_gap_ev": {"mean": 5.225, "standard_error": 0.076, "cells": 4}, "mean_coordination": {"mean": 4.683, "standard_error": 0.047, "cells": 6}, "mean_bond_length_angstrom": {"mean": 1.862, "standard_error": 0.004, "cells": 6}, "formation_energy_ev_per_atom": {"mean": -3.083, "standard_error": 0.003, "cells": 6}, "reuss_lower_bound_on_youngs_modulus_gpa": 123.825, "neighbours": {"Al": {"O": {"number": 4.554, "median_distance_angstrom": 1.806}}, "Ge": {"O": {"number": 4.5, "median_distance_angstrom": 1.788}}, "La": {"O": {"number": 7.25, "median_distance_angstrom": 2.549}}, "O": {"Al": {"number": 2.497, "median_distance_angstrom": 1.806}, "Ge": {"number": 0.29, "median_distance_angstrom": 1.788}, "La": {"number": 0.234, "median_distance_angstrom": 2.549}}}, "spectrum": {"note": "Near and below the gap it includes the defect states that so fast a quench leaves.", "photon_energy_ev": [4.2, 4.7, 5.2, 5.7, 6.2, 6.7, 7.2, 7.7, 8.2], "epsilon_2": [0.0, 0.0, 0.007, 0.064, 0.205, 0.368, 0.575, 0.848, 1.209]}, "notes_on_the_results": {"remarks": ["HSE06's highest filled and lowest empty levels at Γ, which may be a defect's, lie 5.36, 5.24, 5.22, 5.10 eV apart in the cells. It puts the six levels on each side of the gap 1.24 eV further apart, on average, than r²SCAN+U does.", "Tauc's line is fitted to the cells' mean r²SCAN+U spectrum of independent electrons, raised by that much, where α is 30,000 to 200,000 cm⁻¹. α first reaches 10,000 cm⁻¹ at 5.65 eV and 100,000 cm⁻¹ at 7.10 eV.", "The cells' own indices are 1.741, 1.724, 1.723, 1.711, and those cells' mean density is 3.648 g/cm³."]}, "run_times": ["melt and quench on the learned potential PET-MAD-S 1.6 (with VASP's single points, to correct its pressure), 6 runs (102 atoms): 8,475 to 8,692 s each on 4 vCPUs (AMD EPYC).", "r²SCAN+rVV10 relaxation in VASP, 6 runs (102 atoms): 440 to 662 s each on 16 vCPUs (AMD EPYC).", "r²SCAN response to a field in VASP, 4 runs (102 atoms): 1,467 to 1,850 s each on 16 vCPUs (AMD EPYC).", "r²SCAN+rVV10 force constants in VASP, 4 runs (102 atoms): 734 to 1,517 s each on 16 vCPUs (AMD EPYC).", "r²SCAN+rVV10 elastic constants in VASP, 6 runs (102 atoms): 954 to 2,799 s each on 16 vCPUs (AMD EPYC).", "HSE06 levels in VASP, 4 runs (102 atoms): 139 to 332 s each on 16 vCPUs (AMD EPYC, Intel Xeon).", "r²SCAN+U levels in VASP, 4 runs (102 atoms): 134 to 223 s each on 4 vCPUs (AMD EPYC).", "r²SCAN+U optical spectrum in VASP, 4 runs (102 atoms): 396 to 501 s each on 16 vCPUs (AMD EPYC)."]}